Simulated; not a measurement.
{"formula": "CaZn3Sb3", "space_group": "P6_3/m", "property": "optical response and colour of a metal", "method": {"name": "r²SCAN+rVV10", "program": "dft", "known_error": "In our tests on 21 metals, its reflectance near 633 nm missed the measured one by 4 percentage points in the median, but by 19 to 28 in copper, TiN and AuAl₂, and in an earlier test by 38 in VN."}, "notes": ["The spectrum is that of independent particles, without local fields or spin–orbit coupling. The free electrons' damping isn't calculated, but taken as 0.1 eV. The transitions between bands are smeared by 0.1 eV, and their lifetimes, which would smooth peaks and dips, are left out.", "A reflectance is a flat surface's at normal incidence, and the colour is that of its mirror reflection in daylight. They and ε are means over polarisations. The film is free-standing and has that mean ε, and the sunlight is AM1.5G. The sphere is far smaller than the wavelength, and a value for a range is a mean over photon energy. The dip is the lowest clear local minimum from 390 to 750 nm, and its place is only rough.", "The lowest plasmon is taken as the first energy at which ε₁ rises through zero with an ε₂ under 2, or under 5 if that zero is sharp. The strongest peak of energy loss can lie far higher. Over 8 eV ε₁ often grazes zero, so the plasmon can be many eV wide, and another zero could have counted. Its energy hasn't been tested against measurement."], "structure": {"cell": {"a": 10.453, "c": 4.284}, "sites": [["Ca", "2c", "1/3", "2/3", 0.25], ["Zn", "6h", 0.4213, 0.0618, 0.25], ["Sb", "6h", 0.4011, 0.3012, 0.25]], "relaxed_in": "r²SCAN+rVV10", "starting_structure": "a calculated one from the Alexandria database"}, "values": {"unscreened_plasma_energy_of_free_electrons_eV": 2.48, "least_unscreened_plasma_energy_over_polarisations_eV": 2.06, "polarisation_of_plasmon_and_onset": "along c", "lowest_plasmon_eV": 12.94, "interband_onset_eV": null, "reflectance_percent": {"450 nm": 42, "550 nm": 37, "633 nm": 32, "650 nm": 31}, "permittivity_at_633_nm": {"ε1": 11, "ε2": 5.5}, "dip_in_reflectance": {"wavelength_nm": 720, "reflectance_percent": 26}, "interband_ε2": {"0.5 eV": 18, "0.75 eV": 9.7, "1 eV": 8.3, "1.25 eV": 7.0, "1.5 eV": 7.7, "2 eV": 6.0, "3 eV": 15, "5 eV": 6.9}, "colour_CIELAB": {"L*": 67, "a*": -3, "b*": -7, "C*": 8}, "sunlight_absorbed_by_an_opaque_piece_percent": 62, "daylight_through_a_10_nm_film_percent": 40, "width_of_hyperbolic_range_eV": 0.0, "absorption_of_a_small_sphere_in_water_um2_per_um3": {"400 to 700 nm": 8.1, "700 to 1350 nm": 7.7}, "mean_interband_ε2_from_800_to_2500_nm": 9.0}, "ground_state": {"method": "r²SCAN+rVV10", "program": "dft", "energy_above_hull_meV_per_atom": 142, "magnetic_order": "none"}, "notes_on_the_results": {"notes": ["The free electrons' plasma energy is 2.48 eV (2.1 across c and 3.2 along c). The plasmon is given for light polarised along c, where the crystal conducts best. That polarisation's ε₁ first rises through zero at 0.98 eV, but with an ε₂ of 8.5 that is too damped to count as a plasmon. The lowest zero that is sharp, or has little loss, is the plasmon at 12.94 eV.", "Up to 8 eV, the mean ε₂ of the transitions between bands has a local peak of 20 at 3.2 eV. For light polarised along c, the ε₂ of the transitions between bands is already over 1 at 0.3 eV, the lowest energy that is looked at, so no onset is given. A clear window, in which it stays under 1 just above the plasmon, is looked for only where the plasmon lies under 5 eV.", "At 633 nm, depending on the polarisation, it reflects 34% across c and 28% along c, a contrast of 7 points by the unrounded values.", "Between 0.5 and 5 eV, a small sphere of it in water absorbs with its most prominent peak at 1.56 eV, where its cross-section for each volume is 8.9 μm² per μm³ and ε is 3.9 + 5.4i for the polarisation that absorbs most. By 5 eV that cross-section has risen further, to 76. The sphere's plasmon needs ε₁ near −3.5 and a small ε₂.", "From 0.80 eV to 0.98 eV, ε₁ is negative for one polarisation and positive for another. But to count as hyperbolic it has to be larger in size than ε₂ in both, and no such range is 0.05 eV wide. Within that stretch it comes nearest at 0.88 eV, where ε is 1.9 + 10i across c and −2.0 + 9.2i along c."]}, "run_times": {"this_property": ["r²SCAN+rVV10 single point with independent-particle optics (14 atoms, 250 k-points, 212 bands, k·p interpolation between the k-points): 78 s on 16 vCPUs (Intel Xeon)."]}}